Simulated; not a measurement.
{"reaction": "WEtCl5 → WCl5 + Et", "what": "Loss of Et from pentachloro(ethyl)tungsten as a radical, in the gas", "ligands": {"Et": "ethyl"}, "about": "Each species is calculated as one uncharged molecule in vacuum, in its lowest form found, whatever its form in a real solid, liquid or vapour. Molecules are chosen to fill series, and some have never been made.", "series": ["Loss of X from WCl5X as a radical, in the gas", "Loss of Et from WEtZ5 as a radical, in the gas"], "method": {"program": "The DFT code, in Gaussian basis sets, with all electrons and scalar relativity (X2C).", "structures": "Shapes, conformers and spins were searched with the learned potential OrbMol-v2. The lowest few of each spin were then relaxed in PBE0-D3(BJ), which also gave the harmonic vibrations. That used x2c-TZVPPall on C and H, and the energies' basis on other atoms.", "energies": "Single points on those structures, each with a search for lower electronic states, in x2c-TZVPPall (quadruple zeta from K on) with added diffuse functions, and with no counterpoise correction. Open shells are unrestricted, and so is a singlet where that lowers it. Each species has the spin that is lowest in ωB97M-V, which is the main method. ωB97M(2) is a double hybrid. Its second-order term can fail badly for a partly filled d shell, above all in the first row.", "CCSD(T)": "On restricted Hartree–Fock orbitals, in x2c-TZVPPall, plus MP2's change on going to x2c-QZVPPall with added diffuse functions. Hf to Hg instead have cc-pwCVTZ-PP and cc-pwCVQZ-PP, with core potentials. The valence is correlated, with any shells just under it, and the rest is frozen. It isn't extrapolated to a complete basis.", "thermal_terms": "An ideal gas at 1 bar, of rigid rotors with PBE0-D3(BJ)'s unscaled harmonic vibrations. The entropy of modes under about 100 cm⁻¹ is damped by Grimme's formula. Only one conformer counts, so entropies and free energies of floppy molecules are rough. All the methods share these terms, and the spin–orbit shift.", "charges_and_bond_orders": "Intrinsic charges and spin populations come from the DFT code's own form of intrinsic atomic orbitals, and bond orders are Wiberg–Mayer indices in similar orbitals.", "spin_orbit_coupling": "Its shift is that of self-consistent two-component PBE0, in a triple-zeta basis with spin–orbit core potentials on heavy atoms. A light degenerate radical has its first-order lowering instead, and a free F, Cl or Br atom has its hydride's shift plus that lowering (an atom's from the DFT code's built-in PBE atom)."}, "check_against_measurements": "On 30 measured transition metals' bond enthalpies (nearly all to F, Cl or methyl, and none of them to Zr or Hf), ωB97M-V is off by a mean of 18 kJ/mol (4.8%), and passes the marks that were set beforehand. Its changes between like molecules are 23% off, and 47 of the 49 clear ones have the right sign. The other methods' mean errors are PBE0-D3(BJ) 3.7%, r²SCAN-D4 6.2%, ωB97M(2) 5.3%, CCSD(T) 3.8% on 25. CCSD(T)'s leaves out 1 case with a free Cu atom or opposed spins, withheld by a rule made after this check showed that such values can be far off.", "check_of_the_search": "Of 139 random reactions that were searched again, with 2.5 times the effort and other random starts, 0 of 263 species and 2 of 32 saddles came out over 4 kJ/mol lower. The largest fall in a barrier was 41 kJ/mol (13%). The reaction enthalpies moved by a mean of 0.1 kJ/mol (0.04%). That leaves out 1 whose repeat hadn't ended.", "doubts": ["WCl5 has a degenerate ground state, whose spin–orbit lowering (about 13 kJ/mol to first order) is treated only roughly, and may be missed in part or wholly. Every method shares that error."], "products_less_reactants": {"enthalpy_at_298_K_kJ_per_mol": {"ωB97M-V": 76.4, "PBE0-D3(BJ)": 88.6, "r²SCAN-D4": 91.7, "ωB97M(2)": 99.9, "CCSD(T)": 93.9}, "agreement": "The 5 values agree on its sign. They span 24 kJ/mol, or 31% of ωB97M-V's.", "its_parts_kJ_per_mol": {"ωB97M-V electronic energy": 95.2, "spin–orbit shift": -8.2, "PBE0-D3(BJ) zero-point energy": -14.4, "heating to 298 K": 3.7}, "PBE0-D3(BJ)_entropy_at_298_K_J_per_mol_K": 188, "ωB97M-V_Gibbs_energy_at_1_bar_kJ_per_mol": {"298 K": 20, "500 K": -18, "700 K": -55}, "D3(BJ)_dispersion's_part_of_PBE0's_value_kJ_per_mol": 20.3}, "the_broken_bond_in_PBE0-D3(BJ)": {"ligand": "Et", "distances_Å": {"W–C": 2.138}, "bond_order": 0.85, "relaxed_force_constant_N_per_m": 154, "ligand's_intrinsic_charge_e": -0.1, "ligand's_Bader_charge_e": -0.16, "electronic_energy_to_part_the_unrelaxed_fragments_kJ_per_mol": 229, "their_relaxation_afterwards_kJ_per_mol": {"the rest": -92, "the ligand": -29}}, "ceilings_on_the_rate": {"method": "A rough ceiling, as no path was searched: the equilibrium constant, times the rate at which the two products would rejoin if every collision of hard spheres 5 Å across did so, and at most kT/h. A barrier to rejoining, a change of spin or the need to line up makes the real rate lower, perhaps by powers of ten. It's the forward rate alone, in the high-pressure limit, so a small molecule at a reactor's pressure can be far slower, and a surface far faster. The rates aren't checked against measurements, and an error of 10 kJ/mol changes one 8-fold at 300 °C. The methods share their entropies, whose error can be tenfold too, and isn't in the spread.", "200 °C": {"log10_of_the_rate_per_s": {"ωB97M-V": 11.3, "PBE0-D3(BJ)": 9.9, "r²SCAN-D4": 9.6, "ωB97M(2)": 8.7, "CCSD(T)": 9.3}, "spread_across_methods_in_powers_of_ten": 2.6, "in_ωB97M-V": {"set_by": "the products' parting", "ΔH_kJ_per_mol": 75, "log10_of_the_prefactor_of_exp(−ΔH/RT)_per_s": 19.6}}, "300 °C": {"log10_of_the_rate_per_s": {"ωB97M-V": 12.7, "PBE0-D3(BJ)": 11.6, "r²SCAN-D4": 11.3, "ωB97M(2)": 10.6, "CCSD(T)": 11.1}, "spread_across_methods_in_powers_of_ten": 2.1, "in_ωB97M-V": {"set_by": "the products' parting", "ΔH_kJ_per_mol": 75, "log10_of_the_prefactor_of_exp(−ΔH/RT)_per_s": 19.5}}, "400 °C": {"log10_of_the_rate_per_s": {"ωB97M-V": 13.1, "PBE0-D3(BJ)": 12.7, "r²SCAN-D4": 12.5, "ωB97M(2)": 11.9, "CCSD(T)": 12.3}, "spread_across_methods_in_powers_of_ten": 1.3, "at the cap that kT/h sets": ["ωB97M-V"]}}, "species": [{"species": "WEtCl5", "name": "pentachloro(ethyl)tungsten", "formula": "C2H5Cl5W", "spin": "singlet", "starts_relaxed": {"by the learned potential": 24, "by DFT, until clearly higher": 2}, "in_PBE0-D3(BJ)": {"bonds_to_the_centre": [{"ligand": "Et", "count": 1, "distances_Å": {"W–C": 2.138}, "bond_order": 0.85, "relaxed_force_constant_N_per_m": 154, "ligand's_intrinsic_charge_e": -0.1}, {"ligand": "Cl", "count": 1, "distances_Å": {"W–Cl": 2.313}, "bond_order": 0.88, "relaxed_force_constant_N_per_m": 96, "ligand's_intrinsic_charge_e": -0.27}, {"ligand": "Cl", "count": 3, "distances_Å": {"W–Cl": 2.282}, "bond_order": 0.92, "relaxed_force_constant_N_per_m": 201, "ligand's_intrinsic_charge_e": -0.26}, {"ligand": "Cl", "count": 1, "distances_Å": {"W–Cl": 2.299}, "bond_order": 0.91, "relaxed_force_constant_N_per_m": 105, "ligand's_intrinsic_charge_e": -0.25}], "angles_degrees": {"C–W–Cl": [80, 95, 99, 156], "Cl–W–Cl": [84, 86, 87, 88, 99, 100, 101, 170, 172]}, "centre's_charge_e": {"intrinsic": 1.38, "Bader": 2.48}, "dipole_moment_D": 2.14, "highest_filled_level_eV": -8.21, "orbital_gap_eV": 3.61, "zero_point_energy_kJ_per_mol": 187.2, "entropy_at_298_K_J_per_mol_K": 474, "strongest_harmonic_infrared_bands_[cm⁻¹,km/mol]": [[326, 32], [368, 149], [383, 190], [448, 31], [3008, 30]], "atoms_Å": "W 0.000 0.000 0.000; C -0.417 -0.829 -3.132; C -0.664 0.156 -2.026; H 0.649 -0.976 -3.303; H -0.863 -0.471 -4.064; H -0.866 -1.795 -2.897; H -1.737 0.311 -1.875; H -0.205 1.129 -2.251; Cl -1.073 -2.035 -0.241; Cl -1.933 0.811 0.902; Cl 0.763 2.134 0.295; Cl 1.977 -0.444 -1.085; Cl 0.959 -0.996 1.822"}}, {"species": "WCl5", "name": "tungsten pentachloride", "formula": "Cl5W", "spin": "doublet", "⟨S²⟩_in_ωB97M-V": 0.755, "starts_relaxed": {"by the learned potential": 16, "by DFT, until clearly higher": 6}, "in_PBE0-D3(BJ)": {"bonds_to_the_centre": [{"ligand": "Cl", "count": 2, "distances_Å": {"W–Cl": 2.3}, "bond_order": 0.88, "relaxed_force_constant_N_per_m": 226, "ligand's_intrinsic_charge_e": -0.32}, {"ligand": "Cl", "count": 2, "distances_Å": {"W–Cl": 2.233}, "bond_order": 1.04, "relaxed_force_constant_N_per_m": 250, "ligand's_intrinsic_charge_e": -0.21}, {"ligand": "Cl", "count": 1, "distances_Å": {"W–Cl": 2.219}, "bond_order": 1.07, "relaxed_force_constant_N_per_m": 264, "ligand's_intrinsic_charge_e": -0.18}], "angles_degrees": {"Cl–W–Cl": [89, 91, 116, 122, 177]}, "centre's_charge_e": {"intrinsic": 1.24, "Bader": 2.3}, "centre's_intrinsic_spin_population": 0.86, "dipole_moment_D": 0.67, "highest_filled_level_eV": -6.97, "orbital_gap_eV": 2.32, "zero_point_energy_kJ_per_mol": 17.0, "entropy_at_298_K_J_per_mol_K": 407, "strongest_harmonic_infrared_bands_[cm⁻¹,km/mol]": [[120, 22], [369, 156], [397, 149], [417, 9], [426, 81]], "atoms_Å": "W 0.000 0.000 0.000; Cl 0.737 0.326 -2.154; Cl -2.106 0.159 -0.725; Cl -0.787 -0.233 2.148; Cl 1.057 -1.947 0.122; Cl 0.979 1.917 0.596"}}, {"species": "Et", "name": "ethyl radical", "formula": "C2H5", "smiles": "[CH2]C", "spin": "doublet", "⟨S²⟩_in_ωB97M-V": 0.753}], "run_times": ["search over shapes, conformers and spins, with the learned potential OrbMol-v2, 3 runs (6 to 13 atoms): 14 to 84 s each on 4 vCPUs (AMD EPYC, Intel Xeon).", "PBE0-D3(BJ) relaxations and vibrations, in the DFT code (13 atoms): 496 s on 8 vCPUs (AMD EPYC).", "single points in four functionals, with PBE0's charges and bond orders, in the DFT code (13 atoms): 315 s on 8 vCPUs (AMD EPYC).", "PBE0-D3(BJ) relaxations and vibrations, in the DFT code, 2 runs (6 to 7 atoms): 20 to 1,772 s each on 4 vCPUs (AMD EPYC).", "single points in four functionals, with PBE0's charges and bond orders, in the DFT code, 2 runs (6 to 7 atoms): 19 to 186 s each on 4 vCPUs (AMD EPYC).", "PBE0 single points without and with spin–orbit coupling, in the DFT code (13 atoms): 24 s on 8 vCPUs (AMD EPYC).", "CCSD(T) in a triple-zeta basis, and MP2 in a quadruple-zeta one, in the DFT code (13 atoms): 439 s on 32 vCPUs (AMD EPYC).", "PBE0 single points without and with spin–orbit coupling, in the DFT code, 2 runs (6 to 7 atoms): 6 to 89 s each on 4 vCPUs (AMD EPYC).", "CCSD(T) in a triple-zeta basis, and MP2 in a quadruple-zeta one, in the DFT code (6 atoms): 639 s on 16 vCPUs (AMD EPYC).", "CCSD(T) in a triple-zeta basis, and MP2 in a quadruple-zeta one, in the DFT code (7 atoms): 9 s on 4 vCPUs (AMD EPYC).", "PBE0-D3(BJ) single points of the two unrelaxed fragments, in the DFT code (6 atoms): 47 s on 4 vCPUs (AMD EPYC)."]}